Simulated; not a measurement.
{"material": "amorphous SiO₂/largely crystalline HfO₂ with an oxide layer of 75% Ba and 25% Ti", "family": "dipole layers between amorphous silica and largely crystalline hafnia", "design": {"dopant": "Ba", "codopant": "Ti", "share": 25}, "added_cations_1e14_per_cm2": {"Ba": 5.44, "Ti": 1.81}, "method": "Learned potentials made this structure. NEP89 quenched the two films, and PET-MAD relaxed them, and then, with every mass set to 25 u, melted the middle of the stack at 5000 K, held it at 3200 K for 4.5 ps, cooled it to 1400 K in 9 ps and then to 100 K, and relaxed it. r²SCAN at 500 eV (PAW, Γ point, dipole correction) then relaxed it for up to 12 steps, towards 0.12 eV/Å. Atoms tagged 0 stayed where the potentials put them, and those tagged 2 moved as one body. The undoped stacks' and crystalline oxides' values were calculated beforehand in the DFT code, with the same PAW files. A threshold shift is the vacuum step of a blank, which is the same stack with a layer of HfO₂, less this stack's.", "check_against_measurements": "This method missed its check: for six elements, differences between mean shifts were 0.32 V off, where 0.25 was allowed and predicting no change gives 0.44. That supports a large change's direction, and not its size. The other quantities are unchecked. No measured shift was compared for Ba. Measured with Ti alone, in other stacks: about +0.25 V for 1 nm of its oxide (Maeng et al., Applied Physics Letters 96, 082905, 2010).", "limits": "There is no silicon channel, gate metal or fixed charge, and the layer was put at the interface by hand. The potentials have no explicit long-range electrostatics. PET-MAD's energies favour large dipoles more than r²SCAN's do, so it probably exaggerates differences between layers. The slab's free faces can set its gap. The melt's height is fixed by an assumed volume for each oxide, which the added thickness mostly repeats.", "note": "This is one small glass. Its step scatters from glass to glass by 0.6 to 1.2 V, depending on the layer, so only the mean of many is a prediction. A state's shares are as the DFT code divides it among the atoms, and another division would give other shares.", "zero_of_the_shifts": "The blank only adds HfO₂ to HfO₂, which should shift nothing, yet its vacuum step lies 0.26 ± 0.05 V from that of the stack with no layer, for an unknown cause. So the zero of these shifts is unsure by about that much, and those from the blank were mostly more negative than the measured ones.", "threshold_shift_of_all_cells_V": {"mean": -1.033, "standard_error": 0.081, "cells": 127, "mean_from_the_stack_with_no_layer": -0.768}, "r2SCAN": {"vacuum_step_hafnia_less_silica_eV": -0.892, "slab_gap_eV": 3.723, "highest_filled_state_shares": {"O": 0.95, "Si": 0.03, "Hf": 0.0, "Ba": 0.02, "Ti": 0.0}, "lowest_empty_state_shares": {"O": 0.23, "Si": 0.01, "Hf": 0.02, "Ba": 0.02, "Ti": 0.72}, "threshold_shift_V": -0.701, "largest_force_left_eV_per_angstrom": 0.045, "dopants": {"Ba": {"effective_coordination_number": 4.86, "oxygen_bond_angstrom": 2.654, "share_of_its_oxygens_on_Si": 0.39, "share_of_its_oxygens_on_Hf": 0.52}, "Ti": {"effective_coordination_number": 3.87, "oxygen_bond_angstrom": 1.815, "share_of_its_oxygens_on_Si": 0.25, "share_of_its_oxygens_on_Hf": 0.38}}, "Si_O_Si_bridges": 44, "oxygens_on_one_Si": 8, "O_O_bonds": 0}, "structure_from_the_learned_potentials": {"cell_angstrom": [10.5, 10.5, 29.0], "elements": "O O O Si O Si O Si O O O Si Si O Si O Si O O Si O O O Si Si O O O Si Si O Si O Si O Si O Si O Si O O Si O Si O O O O Si O O O O O O O O O O Si O Si O Si O O O O O Si O O O O O Hf O Hf Hf Hf Hf O O O O Hf O O Hf O O Hf O O Hf O O Hf O O O Hf O O O O Hf O Hf Hf O O O Hf O Hf O Hf O Hf O O Hf O O O O O O O O O O Hf Hf O Hf O Hf O O Hf O Ba O Ba Ti Ba O O O O O O O Ba Ti O Ba Ba O", "tags": "000101100101110000010110110111000110101010011011010010101100001101010001111121112211212122222212221121112121221222111212111222212112112122122112111111111111111111", "positions_angstrom": [[5.747, 2.725, 7.432], [1.735, 3.892, 5.464], [0.318, 4.396, 7.61], [6.335, 3.013, 8.932], [6.294, 5.914, 7.292], [4.835, 4.487, 11.274], [1.218, 4.806, 12.513], [0.259, 4.372, 5.983], [9.318, 0.576, 5.202], [8.525, 6.379, 12.303], [5.131, 6.697, 5.196], [0.601, 9.172, 11.827], [0.746, 4.9, 9.084], [1.41, 3.612, 15.317], [8.843, 1.992, 5.862], [10.344, 5.91, 5.58], [7.461, 5.685, 8.394], [9.013, 8.357, 5.842], [1.593, 8.544, 7.566], [6.209, 9.241, 11.011], [6.5, 4.325, 5.241], [5.687, 8.921, 9.482], [10.139, 10.433, 12.128], [5.953, 2.95, 5.843], [1.542, 8.013, 9.125], [5.078, 10.011, 11.801], [3.918, 0.04, 8.429], [1.782, 3.884, 9.935], [9.29, 7.186, 13.521], [4.272, 8.927, 8.76], [9.634, 3.344, 5.372], [9.035, 6.769, 6.044], [1.346, 0.962, 8.234], [0.753, 3.934, 11.255], [4.289, 3.411, 12.349], [6.416, 5.857, 5.663], [0.54, 8.684, 10.216], [2.049, 9.017, 6.083], [6.992, 1.703, 9.626], [10.226, 0.905, 8.265], [7.368, 6.434, 9.806], [4.352, 7.884, 7.535], [3.193, 3.701, 6.192], [10.116, 4.684, 10.292], [7.179, 6.372, 11.42], [0.735, 9.336, 5.226], [1.275, 6.424, 9.012], [6.322, 5.062, 11.834], [9.304, 1.963, 7.431], [8.148, 0.993, 10.516], [8.743, 6.346, 7.616], [9.842, 10.011, 7.538], [0.528, 2.423, 11.83], [4.4, 3.028, 5.279], [0.047, 7.967, 12.781], [3.531, 5.275, 6.673], [5.161, 3.558, 9.893], [3.042, 8.394, 9.694], [7.236, 1.981, 5.527], [2.794, 10.474, 6.191], [9.833, 9.723, 5.938], [7.792, 6.409, 5.088], [9.924, 1.456, 12.592], [8.457, 1.796, 11.92], [3.943, 6.858, 6.299], [9.586, 0.978, 9.733], [7.516, 4.09, 8.711], [2.083, 9.607, 12.187], [2.828, 7.73, 5.486], [3.059, 2.506, 7.314], [2.815, 0.906, 7.544], [7.637, 9.994, 10.834], [2.245, 8.037, 20.214], [5.736, 2.793, 20.223], [9.377, 3.153, 16.47], [8.286, 8.003, 14.44], [0.486, 5.638, 23.481], [9.869, 0.23, 16.832], [9.271, 3.852, 18.286], [0.626, 1.375, 19.835], [2.237, 8.302, 22.376], [7.484, 5.638, 23.481], [2.227, 2.84, 20.298], [7.411, 8.156, 18.168], [7.486, 6.891, 21.898], [7.331, 0.153, 18.144], [9.235, 8.302, 22.379], [0.755, 2.557, 18.148], [7.483, 4.167, 22.093], [5.732, 3.051, 22.383], [0.484, 9.417, 22.094], [9.233, 4.49, 23.908], [7.486, 0.386, 23.487], [7.483, 1.64, 21.906], [7.315, 2.852, 18.232], [0.485, 0.385, 23.488], [5.739, 9.739, 23.909], [2.235, 4.488, 23.911], [2.184, 4.178, 18.739], [9.982, 1.626, 14.189], [7.488, 9.419, 22.09], [2.176, 0.758, 15.928], [7.409, 6.826, 19.767], [9.434, 0.211, 19.725], [5.73, 1.683, 23.86], [4.31, 8.021, 18.144], [2.233, 6.931, 23.849], [0.612, 6.946, 19.757], [5.735, 6.934, 23.851], [3.984, 5.638, 23.479], [5.598, 4.13, 18.326], [3.981, 4.165, 22.091], [9.233, 9.737, 23.912], [9.236, 1.681, 23.86], [0.463, 1.87, 16.013], [9.215, 7.776, 20.242], [5.704, 9.403, 18.666], [2.232, 1.678, 23.862], [9.188, 9.476, 18.195], [5.732, 4.493, 23.905], [3.958, 1.431, 19.72], [5.748, 8.089, 20.275], [2.246, 0.35, 19.674], [2.233, 3.048, 22.386], [0.484, 6.89, 21.896], [3.985, 6.891, 21.896], [2.237, 9.736, 23.907], [5.686, 5.619, 19.701], [9.237, 6.932, 23.853], [0.231, 8.166, 18.162], [2.461, 6.193, 14.683], [0.484, 1.638, 21.904], [8.094, 5.424, 18.585], [5.041, 1.549, 15.315], [9.233, 3.05, 22.385], [3.92, 6.772, 19.69], [3.982, 1.639, 21.904], [5.738, 8.302, 22.377], [0.356, 5.217, 18.528], [3.987, 0.386, 23.487], [3.989, 9.418, 22.093], [9.231, 2.807, 20.119], [7.382, 1.512, 19.751], [0.485, 4.165, 22.094], [3.654, 7.684, 12.509], [6.393, 7.778, 11.759], [3.393, 1.26, 11.284], [1.084, 5.14, 14.318], [6.477, 7.131, 15.852], [5.911, 4.658, 16.493], [3.626, 5.426, 18.072], [3.952, 5.763, 11.019], [4.414, 0.322, 17.934], [10.032, 6.063, 14.492], [4.408, 9.219, 15.541], [5.679, 0.276, 20.138], [2.206, 8.117, 16.457], [3.988, 0.368, 16.082], [2.234, 5.561, 20.161], [7.535, 1.53, 15.764], [4.094, 3.825, 14.847], [3.9, 2.924, 18.293]]}, "structure_after_r2SCAN": {"cell_angstrom": [10.5, 10.5, 29.0], "elements": "O O O Si O Si O Si O O O Si Si O Si O Si O O Si O O O Si Si O O O Si Si O Si O Si O Si O Si O Si O O Si O Si O O O O Si O O O O O O O O O O Si O Si O Si O O O O O Si O O O O O Hf O Hf Hf Hf Hf O O O O Hf O O Hf O O Hf O O Hf O O Hf O O O Hf O O O O Hf O Hf Hf O O O Hf O Hf O Hf O Hf O O Hf O O O O O O O O O O Hf Hf O Hf O Hf O O Hf O Ba O Ba Ti Ba O O O O O O O Ba Ti O Ba Ba O", "tags": "000101100101110000010110110111000110101010011011010010101100001101010001111121112211212122222212221121112121221222111212111222212112112122122112111111111111111111", "positions_angstrom": [[5.747, 2.725, 7.432], [1.735, 3.892, 5.464], [0.318, 4.396, 7.61], [6.321, 3.036, 8.916], [6.294, 5.914, 7.292], [4.795, 4.604, 11.163], [1.138, 4.58, 12.608], [0.259, 4.372, 5.983], [9.318, 0.576, 5.202], [8.489, 6.445, 12.327], [5.131, 6.697, 5.196], [0.598, 9.19, 11.736], [0.765, 4.919, 9.071], [1.564, 3.862, 15.607], [8.843, 1.992, 5.862], [10.344, 5.91, 5.58], [7.461, 5.685, 8.394], [9.013, 8.357, 5.842], [1.593, 8.544, 7.566], [6.186, 9.252, 10.98], [6.5, 4.325, 5.241], [5.688, 8.898, 9.459], [10.043, 10.368, 12.029], [5.953, 2.95, 5.843], [1.544, 8.02, 9.104], [5.065, 10.05, 11.739], [3.918, 0.04, 8.429], [1.854, 3.967, 9.911], [9.345, 7.286, 13.468], [4.265, 8.928, 8.755], [9.634, 3.344, 5.372], [9.035, 6.769, 6.044], [1.346, 0.962, 8.234], [0.798, 3.896, 11.206], [4.14, 3.56, 12.186], [6.416, 5.857, 5.663], [0.516, 8.709, 10.144], [2.049, 9.017, 6.083], [6.924, 1.692, 9.591], [10.226, 0.905, 8.265], [7.376, 6.441, 9.807], [4.352, 7.884, 7.535], [3.193, 3.701, 6.192], [10.15, 4.676, 10.284], [7.16, 6.406, 11.415], [0.735, 9.336, 5.226], [1.264, 6.442, 8.988], [6.275, 5.115, 11.839], [9.304, 1.963, 7.431], [8.093, 0.985, 10.45], [8.743, 6.346, 7.616], [9.842, 10.011, 7.538], [0.588, 2.306, 11.51], [4.4, 3.028, 5.279], [0.143, 7.936, 12.679], [3.531, 5.275, 6.673], [5.159, 3.636, 9.835], [3.03, 8.409, 9.684], [7.236, 1.981, 5.527], [2.794, 10.474, 6.191], [9.833, 9.723, 5.938], [7.792, 6.409, 5.088], [9.971, 1.436, 12.34], [8.452, 1.819, 11.821], [3.943, 6.858, 6.299], [9.538, 0.953, 9.699], [7.516, 4.09, 8.711], [2.047, 9.711, 12.105], [2.828, 7.73, 5.486], [3.059, 2.506, 7.314], [2.815, 0.906, 7.544], [7.614, 9.99, 10.794], [2.17, 8.036, 19.546], [5.693, 2.801, 19.567], [9.389, 3.18, 15.889], [8.438, 8.258, 14.332], [0.423, 5.642, 22.815], [10.132, 0.188, 16.46], [9.198, 3.831, 17.718], [0.556, 1.29, 19.231], [2.174, 8.306, 21.71], [7.422, 5.642, 22.815], [2.202, 2.834, 19.605], [7.325, 8.091, 17.507], [7.424, 6.894, 21.231], [7.336, 0.087, 17.457], [9.172, 8.305, 21.713], [0.623, 2.536, 17.661], [7.421, 4.17, 21.427], [5.669, 3.055, 21.717], [0.422, 9.421, 21.427], [9.171, 4.494, 23.242], [7.424, 0.39, 22.821], [7.42, 1.644, 21.239], [7.289, 2.765, 17.586], [0.422, 0.389, 22.821], [5.677, 9.743, 23.242], [2.172, 4.492, 23.244], [2.136, 4.159, 17.96], [10.122, 1.718, 13.887], [7.425, 9.423, 21.424], [2.28, 0.918, 15.217], [7.316, 6.833, 19.143], [9.327, 0.16, 19.159], [5.667, 1.686, 23.193], [4.247, 8.026, 17.458], [2.17, 6.934, 23.182], [0.557, 6.902, 19.11], [5.672, 6.937, 23.185], [3.921, 5.642, 22.813], [5.62, 4.154, 17.801], [3.919, 4.169, 21.425], [9.17, 9.741, 23.245], [9.174, 1.684, 23.193], [0.53, 1.881, 15.684], [9.134, 7.846, 19.552], [5.647, 9.394, 17.978], [2.17, 1.682, 23.196], [9.115, 9.376, 17.651], [5.67, 4.496, 23.239], [3.899, 1.45, 19.033], [5.677, 8.127, 19.608], [2.205, 0.333, 18.936], [2.17, 3.052, 21.72], [0.422, 6.894, 21.23], [3.922, 6.895, 21.229], [2.175, 9.74, 23.24], [5.606, 5.65, 19.166], [9.175, 6.935, 23.187], [0.14, 8.056, 17.503], [2.375, 6.327, 14.484], [0.422, 1.642, 21.238], [7.939, 5.314, 18.105], [5.117, 1.587, 14.578], [9.17, 3.054, 21.718], [3.853, 6.776, 19.003], [3.919, 1.643, 21.238], [5.675, 8.306, 21.71], [0.233, 5.183, 17.953], [3.924, 0.389, 22.82], [3.927, 9.422, 21.426], [9.154, 2.764, 19.518], [7.355, 1.454, 19.099], [0.422, 4.169, 21.428], [3.609, 7.77, 12.438], [6.374, 7.81, 11.767], [3.421, 1.33, 11.252], [1.05, 5.201, 14.365], [6.361, 7.134, 15.225], [6.024, 4.688, 15.971], [3.703, 5.362, 17.443], [4.013, 5.924, 10.832], [4.393, 0.323, 17.208], [10.01, 6.158, 14.471], [4.414, 9.242, 14.836], [5.62, 0.286, 19.436], [1.967, 8.61, 15.919], [4.073, 0.415, 15.356], [2.187, 5.567, 19.393], [7.578, 1.583, 15.101], [4.052, 3.903, 14.658], [3.906, 2.9, 17.59]]}, "run_times": ["melt and quench of 2 cells with the learned potential PET-MAD, 64 runs (162 atoms): 2,388 to 5,431 s each on 4 vCPUs (AMD EPYC, Intel Xeon).", "r²SCAN relaxation, 127 runs (162 atoms): 102 to 823 s each on 16 vCPUs (AMD EPYC, Intel Xeon).", "HSE06 single point, 4 runs (162 atoms): 502 to 1,070 s each on 16 vCPUs (AMD EPYC, Intel Xeon)."]}